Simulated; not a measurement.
{"title": "Diffusion of O through W₂C, as an interstitial", "series": ["Light impurities in W₂C, between the sites", "O in conducting carbides, between the sites"], "method": "Plane-wave PAW DFT in VASP 6.6.1, in a neutral periodic cell of the ideal crystal, of fixed size, with no spin–orbit coupling. The supercells have no spin, though PBEsol tested the guest's main structures for a moment. The learned potentials PET-MAD-S 1.6 and PET-OMAD-S 1.0 proposed structures and shaped the optimiser's steps, and give none of the values. r²SCAN relaxed them with quicker settings: a coarse 2×2×2 k-mesh, a smearing of 0.2 eV, a cutoff of 400 eV, and softer PAW datasets, some with fewer semicore shells. Those also gave the guest's force constants, by central differences with the host held still. Its final energies are single points at 500 eV, with the recommended or harder datasets, on a 5×5×5 mesh in the coarse mesh's density (Harris's energy), extrapolated from a smearing of 0.1 eV to none. For those each structure was given any symmetry that it had within 0.1 Å, and stretched to those datasets' lattice, which was relaxed at 800 eV. r²SCAN+rVV10, PBEsol and RPBE gave single points at those structures on the coarse mesh, stretched to each one's own lattice (for r²SCAN+rVV10 only to first order, by the pressure), and take r²SCAN's correction for the mesh and its force constants. Each relaxed its own gases and elements.", "search": "Between them the potentials found 32 forms and tried 113 paths. r²SCAN's runs on those that could matter numbered 30 for single points, 3 for relaxations and 3 for searches for saddles. Each new saddle that converged was followed down to its ends. Twenty random cases were searched again, harder and from another seed but with the same potentials. They gave no path that was over 0.02 eV (1%) lower. The guest may push out a host atom that stays near, but the crystal has no other defect. In a real film, grain boundaries are often much faster than the lattice.", "definitions": "A migration barrier is the highest saddle of the lowest path found on which the guest can travel without end in those directions, over its lowest form. Directions are on the conventional cell's three axes. The diffusivity is a lone interstitial's, from harmonic transition-state theory for each hop found, summed over the crystal's network of them. It counts only the guest's own vibrations, and leaves out the host's, tunnelling, recrossing, expansion, melting and changes of phase. The theory fails where a barrier is under a few kT, and an error of 0.1 eV is 0.75 decades at 400 °C. The activation energy and D₀ are those of the tangent to ln D against 1/kT. The permeability is the interstitials' steady flux times a film's thickness, with 1 bar of each named gas on one side and no guest on the other. It assumes a dilute solution, surfaces in equilibrium with the gases, and that no compound of the guest forms, so under a reactive gas it's only a coefficient, to be scaled down to the guest's real activity. A relaxation volume is the defect's swelling of the crystal at a fixed shape: the rise in the cell's pressure times its volume, over the bulk modulus for an even scaling of the perfect crystal. A free crystal's can differ much where the crystal is anisotropic or its atoms shift under pressure, and a small one even in sign. The strain energy is roughly what the even swelling would release, and hasn't been taken off.", "known_errors": "The main method was set against measurements of B, C, N or O in compounds: 1 of its activation energies was off by 8% (0.17 eV too high). That had too few cases for a verdict. Any other quantity here is unchecked. In tests, a still finer mesh moved barriers by up to 0.04 eV (3%) in eight cases, harder datasets at 600 eV by up to 0.01 eV (1%) in six, and a self-consistent density by as much in five. The fine mesh's own correction can be 0.2 eV (about 10%), so the path that the coarse one chose may not be quite the lowest. The cell's size wasn't tested. Relaxation volumes come from the coarse mesh, and were up to 12% off for five interstitials, and probably about 20% for copper's vacancy, though one doubtful test gave 50%. A hop that seemed to lie well under the highest had only one single point, which can miss its top.", "host": {"name": "W₂C", "structure": "ε-Fe₂N type, a hexagonal metal with half its octahedral holes filled", "space_group": "P-31m (162)", "r²SCAN lattice constants, Å": [5.234, 5.234, 4.748], "r²SCAN bulk modulus, under a uniform stretch with no relaxation, GPa": 356, "supercell": "108 sites, about 11 Å or more from their images", "formation energy, eV per atom": {"r²SCAN": -0.01, "r²SCAN+rVV10": -0.01, "PBEsol": -0.07, "RPBE": -0.04}, "r²SCAN mean Bader charges, e": {"W": 0.85, "C": -1.71}}, "traps": "In r²SCAN, the C vacancy binds this guest by 0.70 eV. In r²SCAN, the W vacancy binds this guest by 1.34 eV. With vacancies in equilibrium, r²SCAN has at most about 10^-4 of the guests as interstitials at 400 °C. So a measured diffusivity would be that much lower, unless the guest moves faster with vacancies, which wasn't calculated. Such traps lower the effective diffusivity, but not the steady permeation by interstitials.", "values": {"migration barrier within the (0 0 1) plane, eV": {"static": {"r²SCAN": 1.06, "r²SCAN+rVV10": 1.04, "PBEsol": 0.81, "RPBE": 0.87}, "with zero-point energies": {"r²SCAN": 1.02, "r²SCAN+rVV10": 1.0, "PBEsol": 0.77, "RPBE": 0.83}}, "migration barrier in all three dimensions, eV": {"static": {"r²SCAN": 2.03, "r²SCAN+rVV10": 2.04, "PBEsol": 1.91, "RPBE": 1.85}, "with zero-point energies": {"r²SCAN": 2.02, "r²SCAN+rVV10": 2.02, "PBEsol": 1.9, "RPBE": 1.84}}, "agreement": "r²SCAN, r²SCAN+rVV10, PBEsol and RPBE put the lowest static barrier from 0.81 to 1.06 eV, a spread of 24% of r²SCAN's value.", "diffusivity in the fastest direction": {"direction, in r²SCAN at 400 °C": "within the (0 0 1) plane", "log₁₀ D, with D in m²/s": {"100 °C": {"r²SCAN": -20.8, "r²SCAN+rVV10": -20.7, "PBEsol": -17.5, "RPBE": -18.3}, "400 °C": {"r²SCAN": -14.6, "r²SCAN+rVV10": -14.5, "PBEsol": -12.7, "RPBE": -13.2}, "800 °C": {"r²SCAN": -11.6, "r²SCAN+rVV10": -11.6, "PBEsol": -10.5, "RPBE": -10.8}}, "activation energy at 400 °C, eV": {"r²SCAN": 1.05, "r²SCAN+rVV10": 1.03, "PBEsol": 0.8, "RPBE": 0.86}, "log₁₀ D₀ at 400 °C, with D₀ in m²/s": {"r²SCAN": -6.7, "r²SCAN+rVV10": -6.7, "PBEsol": -6.7, "RPBE": -6.7}}, "diffusivity in the slowest direction": {"direction, in r²SCAN at 400 °C": "along [0 0 1]", "log₁₀ D, with D in m²/s": {"100 °C": {"r²SCAN": -33.9, "r²SCAN+rVV10": -34.0, "PBEsol": -32.4, "RPBE": -31.6}, "400 °C": {"r²SCAN": -21.7, "r²SCAN+rVV10": -21.8, "PBEsol": -20.9, "RPBE": -20.5}, "800 °C": {"r²SCAN": -16.1, "r²SCAN+rVV10": -16.1, "PBEsol": -15.6, "RPBE": -15.3}}, "activation energy at 400 °C, eV": {"r²SCAN": 2.02, "r²SCAN+rVV10": 2.03, "PBEsol": 1.91, "RPBE": 1.85}, "log₁₀ D₀ at 400 °C, with D₀ in m²/s": {"r²SCAN": -6.6, "r²SCAN+rVV10": -6.6, "PBEsol": -6.6, "RPBE": -6.6}}, "log₁₀ of the permeability in the fastest direction, in atoms m⁻¹ s⁻¹": {"under O₂": {"100 °C": {"r²SCAN": 9.3, "r²SCAN+rVV10": 10.8, "PBEsol": 10.2, "RPBE": 2.6}, "400 °C": {"r²SCAN": 12.8, "r²SCAN+rVV10": 13.6, "PBEsol": 13.3, "RPBE": 9.1}, "800 °C": {"r²SCAN": 14.5, "r²SCAN+rVV10": 15.0, "PBEsol": 14.8, "RPBE": 12.1}}, "under H₂O and H₂": {"100 °C": {"r²SCAN": -19.0, "r²SCAN+rVV10": -17.5, "PBEsol": -20.2, "RPBE": -24.1}, "400 °C": {"r²SCAN": -1.7, "r²SCAN+rVV10": -0.9, "PBEsol": -2.4, "RPBE": -4.6}, "800 °C": {"r²SCAN": 6.4, "r²SCAN+rVV10": 6.9, "PBEsol": 6.0, "RPBE": 4.6}}}}, "the lowest form, in r²SCAN": {"form": "The guest lies 1.54 Å from the nearest site, which is one of W.", "guest's nearest atoms' distances, Å": {"W": [2.0, 2.01, 2.14, 2.14], "C": [2.38, 2.58, 2.58]}, "guest's Bader charge, e": -1.21, "guest's Bader volume, Å³": 8.5, "quanta of the guest's vibrations, meV": [52, 55, 97], "relaxation volume, Å³": 7.8, "strain energy of the fixed cell, eV": 0.05, "atoms around the guest (x y z from it, Å)": "W -0.84 -1.45 -1.09; W 0.44 0.77 1.80; W 1.94 0.41 -0.81; W -0.62 1.88 -0.81; C 1.18 2.04 0.32; C 1.09 -1.14 -2.04; C -1.53 0.38 -2.04; C 1.08 -1.11 2.66; C -1.50 0.38 2.66; C -1.54 -2.66 0.43; W 0.25 -2.72 1.52; W -2.48 -1.14 1.52; W 0.23 0.40 -3.21; W 1.95 -2.62 -0.83; W -3.24 0.38 -0.83; W 2.85 -1.14 1.54; W -2.41 1.89 1.54"}, "the highest saddle for travel within the (0 0 1) plane, in r²SCAN": {"on a hop in which": "the guest moves 0.99 Å", "form": "The guest lies 1.8 Å from the nearest site, which is one of W.", "guest's nearest atoms' distances, Å": {"W": [2.04, 2.04, 2.17, 2.17, 2.64, 2.64], "C": [2.49, 2.49]}, "guest's Bader charge, e": -1.26, "guest's Bader volume, Å³": 8.3, "quanta of the guest's vibrations across the path, meV": [52, 73], "relaxation volume, Å³": 6.9, "strain energy of the fixed cell, eV": 0.04, "atoms around the guest (x y z from it, Å)": "W 1.48 0.32 1.37; W 0.46 -1.44 -1.37; W 0.42 1.75 -1.21; W -1.30 -1.24 1.21; C -0.43 0.23 -2.44; C -0.42 0.26 2.44; W -1.40 1.80 1.32; W -2.26 0.32 -1.32; C 2.19 1.71 -0.05; C -0.39 -2.75 0.05; W 3.10 0.21 -1.19; W 1.37 -2.79 1.19; C -3.02 1.75 0.00"}, "the highest saddle for travel in all three dimensions, in r²SCAN": {"on a hop in which": "the guest moves 1.68 Å", "form": "The guest lies 1.7 Å from the nearest site, which is one of W.", "guest's nearest atoms' distances, Å": {"W": [1.98, 1.98, 2.03, 2.36], "C": [2.29, 2.29, 2.33]}, "guest's Bader charge, e": -1.16, "guest's Bader volume, Å³": 8.0, "quanta of the guest's vibrations across the path, meV": [85, 91], "relaxation volume, Å³": 8.8, "strain energy of the fixed cell, eV": 0.06, "atoms around the guest (x y z from it, Å)": "W 0.43 -1.68 -0.94; W 0.43 1.68 -0.94; W -0.89 0.00 1.82; C -1.57 -1.57 0.54; C -1.57 1.57 0.54; C 1.17 0.00 -2.01; W -2.25 0.00 -0.70; C 1.08 0.00 2.69; W 2.94 0.00 -0.82; W 2.11 -1.58 1.73; W 2.11 1.58 1.73; W -0.56 0.00 -3.18; C 1.16 3.01 0.51; C 1.16 -3.01 0.51"}, "path": {"about": "These hops can be repeated without end, with any steps between forms that differ by under 0.35 Å, which are taken to have no barrier and aren't listed. Energies here are r²SCAN's with the quicker settings, which can be 0.1 eV or more off, over form A, which is the lowest. A form with no energy wasn't fully relaxed in DFT, and its shape may be a learned potential's.", "forms": {"A": {"energy, eV": 0.0, "form": "The guest lies 1.54 Å from the nearest site, which is one of W.", "guest's nearest atoms' distances, Å": {"W": [2.0, 2.01, 2.14, 2.14], "C": [2.38, 2.58, 2.58]}}, "B": {"energy, eV": null, "form": "The guest lies 1.56 Å from the nearest site, which is one of W.", "guest's nearest atoms' distances, Å": {"W": [1.98, 1.98, 2.25, 2.26]}}, "C": {"energy, eV": null, "form": "The guest lies 2.1 Å from the nearest site, which is one of W.", "guest's nearest atoms' distances, Å": {"W": [2.21, 2.21, 2.21, 2.21, 2.22, 2.22], "C": [2.48, 2.48]}}}, "hops": [{"from": "A", "to": "B", "top, eV": null, "note": "No saddle was shown to join these forms. The path is a learned potential's or a straight one, which DFT checked only by single points."}, {"from": "B", "to": "C", "in which": "the guest moves 0.99 Å", "top, eV": 1.07}, {"from": "C", "to": "B", "in which": "the guest moves 0.99 Å", "top, eV": 1.07}, {"from": "B", "to": "A", "top, eV": null, "note": "No saddle was shown to join these forms. The path is a learned potential's or a straight one, which DFT checked only by single points."}]}, "run_times": ["a perfect crystal, relaxed in r²SCAN in VASP, 4 runs (1 to 9 atoms): 68 to 2,898 s each on 32 vCPUs (AMD EPYC).", "a perfect crystal, relaxed in PBEsol in VASP, 3 runs (1 to 9 atoms): 49 to 1,292 s each on 32 vCPUs (AMD EPYC, Intel Xeon).", "a perfect crystal, relaxed in RPBE in VASP, 3 runs (1 to 9 atoms): 35 to 845 s each on 32 vCPUs (AMD EPYC, Intel Xeon).", "a perfect crystal, relaxed in r²SCAN+rVV10 in VASP, 3 runs (1 to 9 atoms): 68 to 3,375 s each on 32 vCPUs (AMD EPYC, Intel Xeon).", "a reference gas, relaxed in r²SCAN in VASP, with its vibrations, 3 runs (2 to 3 atoms): 197 to 478 s each on 16 vCPUs (AMD EPYC).", "a reference gas, relaxed in PBEsol in VASP, with its vibrations, 3 runs (2 to 3 atoms): 195 to 297 s each on 16 vCPUs (AMD EPYC, Intel Xeon).", "a reference gas, relaxed in RPBE in VASP, with its vibrations, 3 runs (2 to 3 atoms): 90 to 297 s each on 16 vCPUs (AMD EPYC, Intel Xeon).", "a reference gas, relaxed in r²SCAN+rVV10 in VASP, with its vibrations, 3 runs (2 to 3 atoms): 550 to 1,077 s each on 16 vCPUs (AMD EPYC).", "single points in r²SCAN and r²SCAN+rVV10 in VASP, with Bader charges by critic2, and r²SCAN's levels on the fine mesh, 5 runs (108 to 109 atoms): 3,935 to 6,022 s each on 32 vCPUs (AMD EPYC, Intel Xeon).", "a PBEsol single point in VASP, on the coarse mesh, 5 runs (108 to 109 atoms): 639 to 1,053 s each on 16 vCPUs (AMD EPYC).", "a RPBE single point in VASP, on the coarse mesh, 5 runs (108 to 109 atoms): 750 to 1,055 s each on 16 vCPUs (AMD EPYC, Intel Xeon).", "a search for forms and paths with the learned potential PET-MAD-S 1.6, which only proposes structures (109 atoms): 1,710 s on 8 vCPUs (AMD EPYC).", "a search for forms and paths with the learned potential PET-OMAD-S 1.0, which only proposes structures (109 atoms): 779 s on 8 vCPUs (AMD EPYC).", "the choice of the next runs, with any further paths from the learned potential PET-MAD-S 1.6, 6 runs: 2 to 44 s each on 4 vCPUs (AMD EPYC).", "a r²SCAN single point in VASP, to screen a proposed structure, 30 runs (109 atoms): 551 to 1,717 s each on 16 vCPUs (AMD EPYC, Intel Xeon).", "a r²SCAN relaxation in VASP, with the guest's force constants, 3 runs (109 atoms): 2,033 to 6,218 s each on 32 vCPUs (AMD EPYC, Intel Xeon).", "a r²SCAN search for a saddle in VASP, with the guest's force constants and a descent to its ends, 3 runs (109 atoms): 6,087 to 8,674 s each on 32 vCPUs (AMD EPYC).", "PBEsol single points in VASP, with and without spin, 2 runs (109 atoms): 1,514 to 1,954 s each on 16 vCPUs (AMD EPYC, Intel Xeon)."]}